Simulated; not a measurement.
{"formula": "Ba2ZnSn3", "space_group": "Fmmm", "property": "relaxed structure and formation energy", "method": {"name": "r²SCAN", "program": "dft", "known_error": "On alloys and other crystals with few anions or none in our tests, it missed measured formation enthalpies by 0.05 eV per atom and volumes by 1.5% on average. Its competing phases and elements may have used any of our builds. Put on one zero, their energies agreed within 0.13 meV per atom in nine of ten, but about one magnetic run in fifty ended in another state."}, "notes": ["A learned potential took the relaxation's first steps, and DFT finished it. No distortion of lower symmetry was looked for, except any that an order of spins or orbitals brings, so the crystal may be unstable against one.", "The values with spin–orbit coupling rest on a further run, with no atom moved. All the others leave it out.", "The hull is built from a list of measured and predicted phases of these elements, in the same method. Most of those were relaxed by a learned potential and then loosely by DFT, which in a few left the potential's cell as it was.", "The states at the Fermi level are averaged over about 0.1 eV.", "A label such as Ba1 counts that element's sites, in the structure's order.", "The formation energy is relative to bcc Ba, hcp Zn and grey Sn.", "Our list of phases has no other structure of this formula, so none was compared.", "r²SCAN puts grey tin, the reference for Sn, about 0.1 eV per atom too far below white tin, the metal (against the real difference in Mehl et al., arXiv:2010.07168). So a metal's formation energy can be about 0.1 eV too high for each Sn atom, as our fit to measured intermetallics also finds, with a wide scatter. That changes its energy above the hull only where elemental Sn is a competing phase."], "values": {"formation_energy_eV_per_atom": -0.645, "energy_above_hull_meV_per_atom": 27, "cohesive_energy_eV_per_atom": 3.2, "band_gap_eV": 0.0, "states_at_fermi_level_per_eV_per_atom": 0.45, "unenhanced_sommerfeld_coefficient_mJ_per_K2_per_mol_of_atoms": 1.05, "density_g_per_cm3": 5.74, "volume_Å3_per_atom": 33.56, "magnetic_order": "none", "formation_energy_with_spin_orbit_eV_per_atom": -0.646, "band_gap_with_spin_orbit_eV": 0.0, "states_at_fermi_level_with_spin_orbit_per_eV_per_atom": 0.45, "dimensions_of_bonding": 3, "is_polar": false, "nearest_neighbours_Å": {"Zn–Sn": 2.6, "Ba–Sn": 3.72}, "neighbours": {"Ba1": "8 Sn at 3.72 Å and 4 Zn at 3.76 Å", "Ba2": "10 Sn (2 at 3.76, 4 at 3.78 and 4 at 3.79 Å) and 2 Zn at 3.86 Å", "Zn": "3 Sn (2 at 2.60 and 1 at 2.62 Å) and 6 Ba (4 at 3.76 and 2 at 3.86 Å)", "Sn1": "1 Zn at 2.62 Å, 2 Sn at 2.89 Å and 6 Ba (4 at 3.72 and 2 at 3.76 Å)", "Sn2": "1 Zn at 2.60 Å, 2 Sn at 2.86 and 2.89 Å and 6 Ba (2 at 3.72, 2 at 3.78 and 2 at 3.79 Å)"}, "lowest_mixture_of_other_formulas": [{"formula": "Ba3Zn2Sn4", "space_group": "C2/m", "share_of_atoms": 0.75, "formation_energy_eV_per_atom": -0.663, "structure_is_from": "OQMD"}, {"formula": "BaSn2", "space_group": "P-3m1", "share_of_atoms": 0.25, "formation_energy_eV_per_atom": -0.696, "structure_is_from": "the Materials Project"}], "energy_above_that_mixture_meV_per_atom": 27}, "structure": {"cell": {"a": 9.495, "b": 10.308, "c": 16.458}, "sites": [["Ba", "8f", 0.25, 0.25, 0.25], ["Ba", "8h", 0, 0.2378, 0], ["Zn", "8i", 0, 0, 0.3324], ["Sn", "8i", 0, 0, 0.1732], ["Sn", "16n", 0.2348, 0, 0.4131]], "relaxed_in": "r²SCAN", "before_relaxation": {"source": "a calculated one from the Alexandria database", "space_group": "Fmmm", "cell": {"a": 9.591, "b": 10.235, "c": 16.66}, "sites": [["Ba", "8f", 0.25, 0.25, 0.25], ["Ba", "8h", 0, 0.2374, 0], ["Zn", "8i", 0, 0, 0.3316], ["Sn", "8i", 0, 0, 0.1725], ["Sn", "16n", 0.2346, 0, 0.4134]]}}, "notes_on_the_results": {"notes": ["The relaxed crystal is itself among the listed phases, one from Alexandria.", "No moments survive from a start with parallel spins."]}, "run_times": {"relaxation_and_ground_state": ["The learned potential PET-MAD, first guess at the structure, which DFT may not use (12 atoms): 14 s on 4 vCPUs (AMD EPYC).", "r²SCAN single point, 3 runs (12 atoms): from 13 s (75 k-points, light settings) to 24 s (32 k-points, spin-polarised) on 4 vCPUs (AMD EPYC), summing to 57 s.", "r²SCAN single point (12 atoms, 243 k-points): 14 s on 16 vCPUs (AMD EPYC).", "r²SCAN relaxation (12 atoms, 96 k-points, 4 steps): 9 s on 16 vCPUs (AMD EPYC).", "r²SCAN single point with band energies (12 atoms, 128 k-points, bands at 102 k-points): 20 s on 16 vCPUs (AMD EPYC).", "r²SCAN single point with density of states (12 atoms, 45 k-points, 360-point k-mesh for the density of states): 17 s on 16 vCPUs (AMD EPYC).", "r²SCAN+SOC single point with density of states (12 atoms, 45 k-points, 360-point k-mesh for the density of states): 42 s on 16 vCPUs (AMD EPYC).", "Together these used 32 vCPU-minutes."]}}